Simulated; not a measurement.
{"formula": "Sn4SeS5", "space_group": "C2/m", "property": "lattice thermal conductivity", "of": {"temperature_K": 300}, "method": {"name": "the phonons' Boltzmann equation with three-phonon, four-phonon and isotope scattering but none by electrons, and wave-like tunnelling between branches, on forces from r²SCAN+rVV10", "program": "The DFT code, phono3py 4.13 and FourPhonon 1.3, with our own scripts for the force constants", "known_error": "In our test on six metals, against the lattice's part in published calculations that have the electrons' scattering, three came within 15% and three were about 2 to 4 times too high, and four carbides and nitrides that we checked for their high values were 4 to 9 times too high."}, "notes": ["The crystal is taken as perfectly ordered, and any mixing of its elements on one kind of site, as in a solid solution, would usually lower the conductivity, and greatly if their masses differ widely.", "The conductivity is a mean over directions, for the perfect lattice as it is at 0 K, whether or not that survives to this temperature.", "The force constants were fitted to the forces in 142 randomly displaced supercells, without the long-range forces of Born charges, which need a gap.", "The strongest bonds set the cubic forces' share, which says little of a loosely held atom.", "The carriers' medians are weighted by the heat that each mode carries, and that of the free path needn't be the product of the other two. These medians follow whichever modes still carry the heat, so more scattering can raise them.", "The carriers' speed along a direction is only its part that way, and the figures that name no direction are of the mean.", "Branches are counted from the lowest at each wavevector.", "The phonons' mesh has 918 wavevectors, and a listed mode's share of the heat is that of all its equivalent wavevectors together. The modes nearest Γ also stand for the longer waves that the mesh misses, so their shares, and those of the lowest frequencies, depend on the mesh.", "Tunnelling between branches is in the conductivity, and is left out of the shares of the heat and of the medians.", "An element's sites are numbered in the order in which the structure lists them.", "The heat capacity and the diffusivity too are the vibrations' alone.", "The supercells' electrons are smeared by 0.2 eV, which weakens any anomaly that comes from the Fermi surface.", "Wavevectors q are in the reciprocal axes of the conventional cell.", "The values leave out spin–orbit coupling."], "caution": "Some of these results are doubtful; see the notes after them.", "structure": {"cell": {"a": 16.766, "b": 3.754, "c": 8.344, "beta": 101.52}, "sites": [["Sn", "4i", 0.1722, 0, 0.0886], ["Sn", "4i", 0.4932, 0, 0.7251], ["Se", "2a", 0, 0, 0], ["S", "2c", 0, 0, 0.5], ["S", "4i", 0.3272, 0, 0.1384], ["S", "4i", 0.3336, 0, 0.701]], "relaxed_in": "r²SCAN+rVV10", "starting_structure": "a calculated one from the Alexandria database"}, "values": {"conductivity_W_per_m_K": 1.3, "conductivity_by_axis_W_per_m_K": {"a": 1.0, "b": 2.3, "c": 0.63}, "principal_conductivities_W_per_m_K": [0.43, 1.1, 2.3], "isotopically_pure_conductivity_W_per_m_K": 1.3, "conductivity_in_100_nm_grains_W_per_m_K": 1.1, "conductivity_by_axis_within_one_100_nm_grain_W_per_m_K": {"a": 0.8, "b": 2.0, "c": 0.54}, "frequency_below_which_heat_is_carried_in_100_nm_grains_cm-1": {"50%": 45, "90%": 118}, "percent_of_heat_by_the_lowest_three_branches_in_100_nm_grains": 59, "lattice_thermal_diffusivity_mm2_per_s": 0.85, "isochoric_heat_capacity_MJ_per_m3_K": 1.52, "heat_carriers": {"median_free_path_nm": 11, "median_speed_km_per_s": 1.8, "median_lifetime_ps": 6.1, "percent_of_heat_capacity_that_carries_half_the_heat": 1.7}, "heat_carriers_along_the_best_direction": {"median_speed_km_per_s": 1.6, "median_lifetime_ps": 5.2, "percent_of_heat_capacity_that_carries_half_the_heat": 1.8}, "heat_carriers_along_the_worst_direction": {"median_speed_km_per_s": 0.77, "median_lifetime_ps": 4.4, "percent_of_heat_capacity_that_carries_half_the_heat": 1.3}, "frequency_below_which_heat_is_carried_cm-1": {"50%": 38, "90%": 109}, "percent_of_heat_by_frequency_cm-1": {"0 to 20": 17, "20 to 40": 36, "40 to 60": 19, "60 to 80": 9, "80 to 100": 7, "100 to 120": 5, "120 to 140": 3, "over 140": 4}, "percent_of_heat_by_branch": {"1": 21, "2": 22, "3": 22, "4": 5, "5": 4, "6": 3, "7 to 30": 22}, "modes_that_carry_the_most_heat": [{"branch": 2, "at": "q = (1/3, 0, 0)", "equivalent_wavevectors": 2, "frequency_cm-1": 13, "speed_km_per_s": 2.1, "lifetime_ps": 90, "percent_of_heat": 3.0}, {"branch": 3, "at": "q = (0, 1/17, 0)", "equivalent_wavevectors": 2, "frequency_cm-1": 24, "speed_km_per_s": 4.5, "lifetime_ps": 21, "percent_of_heat": 2.4}, {"branch": 3, "at": "q = (1/3, 1/17, 0)", "equivalent_wavevectors": 4, "frequency_cm-1": 33, "speed_km_per_s": 3.8, "lifetime_ps": 15, "percent_of_heat": 2.3}, {"branch": 2, "at": "q = (0, 1/17, 1/9)", "equivalent_wavevectors": 4, "frequency_cm-1": 14, "speed_km_per_s": 2.4, "lifetime_ps": 36, "percent_of_heat": 2.0}, {"branch": 3, "at": "q = (1/3, 1/17, 1/9)", "equivalent_wavevectors": 4, "frequency_cm-1": 32, "speed_km_per_s": 3.5, "lifetime_ps": 14, "percent_of_heat": 1.5}, {"branch": 3, "at": "q = (1/3, 0, 0)", "equivalent_wavevectors": 2, "frequency_cm-1": 27, "speed_km_per_s": 3.9, "lifetime_ps": 13, "percent_of_heat": 1.5}, {"branch": 3, "at": "q = (0, 1/17, 1/9)", "equivalent_wavevectors": 4, "frequency_cm-1": 28, "speed_km_per_s": 3.8, "lifetime_ps": 9.4, "percent_of_heat": 1.3}, {"branch": 1, "at": "q = (0, 1/17, 0)", "equivalent_wavevectors": 2, "frequency_cm-1": 10, "speed_km_per_s": 1.8, "lifetime_ps": 65, "percent_of_heat": 1.2}], "heat_capacity_weighted_anharmonic_linewidth_percent_of_frequency": 5.0, "cubic_forces_at_classical_thermal_displacements_percent_of_harmonic": 22, "four_phonon_percent_of_heat_carrying_phonons_scattering": 7, "tunnelling_percent_of_conductivity": 13}, "ground_state": {"method": "r²SCAN+rVV10", "program": "dft", "energy_above_hull_meV_per_atom": 104, "magnetic_order": "none"}, "notes_on_the_results": {"notes": ["The direction of the lowest principal value lies 21° from the normal to a and b.", "In r²SCAN+rVV10 the crystal has no gap, or one of under 0.1 eV. Heat that electrons carry, which is most of a good metal's, is left out, and so is their scattering of phonons. In our test, InAs, InSb and black phosphorus, whose calculated gaps are under 0.1 eV, came within 13% of their measured conductivities. Cu, TiC and θ-TaN came within 15% of the lattice's part in published calculations that have that scattering, but W was 4 times as high. Al was about 2 to 3.5 times as high as published even without it. TiN, HfN, TaC and NbC, which were checked for their high values, were 4 to 9 times as high as published lattice parts.", "The conductivity would be 7% higher without four-phonon scattering, and 3% lower in the relaxation-time approximation.", "Our own correction for the longest sound waves, which phono3py's mesh samples poorly, gives 9% of the conductivity.", "The grains' walls are taken to scatter every phonon. The conductivity in grains includes 0.18 W/(m K) of tunnelling, which was calculated again with the walls' scattering added to the modes' widths. The values by axis within one grain include tunnelling.", "Tunnelling isn't calculated again for the mean values without four-phonon scattering and with one isotope of each element, but is held at 0.17 W/(m K).", "By the fitted force constants, the lowest optical mode at Γ is 45 cm⁻¹, moving the atoms mostly along b, with 72% of its kinetic energy on Sn (37% on Sn1 and 35% on Sn2) and 19% on S; and the lowest mode of the waves that double the cell, at q = (0, 0, 1/2), is 10 cm⁻¹, with 67% of its kinetic energy on Sn (40% on Sn1 and 27% on Sn2), 21% on S (12% on S2) and 12% on Se. Under 40 cm⁻¹ the fit can be off by tens of cm⁻¹, and can hide a weak instability. A mode can be low because its atoms are heavy, so these shares needn't show which atom is held most loosely.", "At 300 K its phonons are strongly damped. Heat then also shifts their frequencies, which is left out, and can change the value by a third or more.", "In its harmonic spectrum, by frozen waves, a mode at Γ or on the zone's boundary is too soft, beside the calculation's noise, to be sure of its frequency or that it's real."]}, "run_times": {"this_property": ["Drawing of randomly displaced supercells: 1 s on 4 vCPUs (AMD EPYC).", "r²SCAN+rVV10 single point, 146 runs: from 8 s (30 atoms, 3×3×3 k-mesh) to 53 s (50 atoms, 28 k-points) on 16 vCPUs, summing to 53 min.", "phono3py and FourPhonon, phonon Boltzmann transport with three-phonon scattering and randomly sampled four-phonon processes, after a fit of force constants to given forces (10 atoms, 918 three-phonon q-points): 4.2 min on 16 vCPUs (AMD EPYC).", "Together these used 15 vCPU-hours."]}}